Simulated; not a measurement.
{"material": "LaCu₂ on InGaP₂(001)", "family": "metallic compounds on III–V and II–VI semiconductors", "design": {"semiconductor": "InGaP2", "face": "(001)", "contact": "LaCu2"}, "name": "LaCu₂ on InGaP₂(001)", "semiconductor": "InGaP2", "semiconductor_face": "(001)", "contact": "LaCu2", "contact_structure": "relaxed from COD 1524225", "contact_space_group": "P6/mmm", "spin": "none, so any magnetic order is left out", "terminating_element": null, "segregated_element": null, "method": "Periodic cells of alternating semiconductor and contact, each with two interfaces and its own orientation of the contact, which takes the strain. The learned potential PET-MAD chose each cell's endings and arrangement. Our DFT code then relaxed all but the semiconductor's middle in r²SCAN (PAW, 480 eV). A barrier joins r²SCAN's Fermi level to the bulk's HSE06 band edges through the electrostatic potential in that middle, with spin–orbit coupling in the valence edge. It and the interface energy are means of the cell's two interfaces. The interface energy is against the bulk semiconductor and the strained contact, whose strain energy is the learned potential's, at the chemical potentials given, which are in the middle of any range that is left free, and against the pure element for any added atoms. That with no reservoir has each cell at the potentials that favour it least, of those that the two crystals allow with the difference between the two mixed elements held as given. A relaxation has settled once its forces are under 0.12 eV/Å and the next step promises under 0.03 eV, or once they are under 0.35 eV/Å and two steps have gained under 0.03 eV.", "check_against_measurements": {"summary": "This method failed its comparison with measurements on such contacts. Against 47 published barriers of cleanly laid contacts on III–V crystals, nearly all pure metals and two on an antimony-covered face, it was 0.30 eV off (root mean square), and 0.19 eV too low on average. The difference between two contacts on one crystal was 0.22 eV off, which is worse than the 0.17 eV of predicting none, though the difference between two semiconductors under one metal did beat that. These compounds, the ordered alloys and interface energies are unchecked. So these values are this method's, and aren't known to be a real contact's.", "properties": {}}, "notes": ["every interface is clean and at 0 K; the search lets the outer 3 to 4 Å of each crystal mix, which for a reactive metal can take up most or all of the contact, as that may be only 11 Å thick", "the search is short and can miss the lowest arrangement, and the barriers have no image lowering or band bending", "the k-mesh is shifted to leave out the zone's centre, so states at a band's very edge aren't sampled; a negative barrier means that the Fermi level lies in the band, and its size is rough", "VASP supplied the band edges' small steps from the k-mesh to the true extrema, and the spin–orbit shift", "the two mixed elements' chemical potentials differ as the energies of formation of InP and GaP do, or as nearly as the contact allows", "InGaP₂ is an ordered crystal, which stands for the alloy with equal parts"], "caution": "Some of these results are doubtful; see the notes after them.", "electron_barrier_eV": 0.51, "hole_barrier_eV": 1.22, "hse06_band_gap_eV": 1.73, "interface_energy_J_per_m2": -1.7, "interface_energy_with_no_reservoir_J_per_m2": -1.29, "values_are": "means over the cells", "cells_without_a_result": 0, "barrier_standard_error_eV": 0.17, "barrier_standard_error_is": "from the difference between a cell's two interfaces", "chemical_potentials_against_the_elements_eV": {"In": -0.35, "Ga": -0.64, "P": -0.35, "La": -0.3, "Cu": -0.15}, "cells": [{"contact_face": "(10-10)", "contact_strains_percent": [3.6, -7.0], "area_angstrom2": 80.1, "formula": "Cu30Ga20In20La23P46", "electron_barrier_eV": 0.49, "hole_barrier_eV": 1.24, "interface_energy_J_per_m2": -1.82, "rough_electron_barriers_at_the_semiconductors_upper_and_lower_faces_from_the_field_in_its_middle_eV": [0.68, 0.31], "k_mesh": [4, 4, 1], "largest_force_eV_per_angstrom": 0.086, "relaxation_settled": true, "thickest_mixed_layer_angstrom": 5.3, "contact_atoms": 53, "contact_atoms_over_3.6_angstrom_from_the_semiconductors": 16, "structure_from_the_learned_potential": {"lattice_angstrom": [[4.002, 8.004, 0.0], [-8.004, 4.002, 0.0], [2.267, 1.37, 38.421]], "species": ["Cu", "Cu", "Cu", "Cu", "Cu", "Cu", "P", "Cu", "Cu", "Cu", "P", "Cu", "La", "La", "La", "La", "P", "P", "La", "P", "In", "In", "In", "In", "In", "La", "La", "P", "P", "P", "P", "P", "Ga", "Ga", "Ga", "Ga", "Ga", "P", "P", "P", "P", "P", "In", "In", "In", "In", "In", "P", "P", "P", "P", "P", "Ga", "Ga", "Ga", "Ga", "Ga", "P", "P", "P", "P", "P", "In", "In", "In", "In", "In", "P", "P", "P", "P", "P", "Ga", "Ga", "Ga", "Ga", "Ga", "P", "P", "P", "P", "P", "In", "In", "In", "In", "In", "P", "P", "P", "P", "P", "La", "Ga", "Ga", "Ga", "La", "Ga", "Ga", "La", "P", "P", "P", "P", "La", "La", "Cu", "La", "Cu", "Cu", "Cu", "Cu", "P", "P", "Cu", "Cu", "Cu", "Cu", "Cu", "La", "La", "La", "La", "La", "Cu", "Cu", "Cu", "Cu", "Cu", "Cu", "Cu", "Cu", "Cu", "Cu", "La", "La", "La", "La", "La"], "cartesian_positions_angstrom": [[-4.954, 8.373, -16.225], [-0.427, 1.833, -16.219], [-2.545, 5.12, -16.126], [0.554, 7.489, -16.032], [-1.661, 10.866, -15.958], [-6.527, 6.873, -15.182], [-7.018, 4.449, -14.907], [-3.121, 3.042, -15.029], [-4.027, 6.634, -14.813], [-0.87, 3.757, -14.756], [-0.638, 9.19, -14.736], [1.381, 5.457, -14.741], [2.187, 8.683, -13.727], [-3.64, 9.496, -13.683], [-1.215, 6.329, -13.429], [-4.695, 4.029, -12.932], [-1.848, 3.388, -12.475], [-3.922, 6.837, -12.509], [1.135, 3.251, -12.504], [1.608, 6.149, -12.301], [-7.538, 4.102, -11.293], [-2.03, 7.146, -10.354], [-1.87, 9.99, -10.142], [2.022, 4.874, -9.869], [-5.801, 5.913, -9.784], [1.541, 8.088, -9.772], [-1.945, 4.005, -9.58], [-4.016, 10.057, -8.548], [0.007, 5.947, -8.401], [-0.108, 1.945, -8.458], [-3.988, 2.098, -8.358], [-3.757, 6.044, -8.336], [-4.018, 4.043, -6.949], [-3.966, 8.088, -7.08], [-0.06, 0.004, -7.083], [0.081, 3.933, -6.991], [-0.056, 8.02, -6.993], [-6.056, 4.007, -5.744], [2.062, 3.992, -5.728], [1.976, 7.996, -5.73], [-1.968, 3.997, -5.714], [-2.019, 8.018, -5.721], [-2.001, 10.005, -4.164], [-6.003, 6.003, -4.164], [2.001, 6.003, -4.164], [-2.001, 2.001, -4.164], [-2.001, 6.003, -4.164], [0.0, 10.005, -2.616], [-4.002, 6.003, -2.616], [-4.002, 10.005, -2.616], [0.0, 2.001, -2.616], [0.0, 6.003, -2.616], [-4.002, 4.002, -1.308], [-4.002, 8.004, -1.308], [0.0, 0.0, -1.308], [0.0, 4.002, -1.308], [0.0, 8.004, -1.308], [-6.003, 4.002, 0.0], [2.001, 4.002, 0.0], [2.001, 8.004, 0.0], [-2.001, 4.002, 0.0], [-2.001, 8.004, 0.0], [-2.001, 10.005, 1.549], [-6.003, 6.003, 1.549], [2.001, 6.003, 1.549], [-2.001, 2.001, 1.549], [-2.001, 6.003, 1.549], [0.0, 10.005, 3.098], [-4.002, 6.003, 3.098], [-4.002, 10.005, 3.098], [0.0, 2.001, 3.098], [0.0, 6.003, 3.098], [-4.002, 4.002, 4.406], [-4.002, 8.004, 4.406], [0.0, 0.0, 4.406], [0.0, 4.002, 4.406], [0.0, 8.004, 4.406], [-5.996, 4.033, 5.71], [2.013, 4.028, 5.695], [1.989, 8.019, 5.707], [-2.004, 3.923, 5.731], [-2.006, 7.983, 5.743], [-1.883, 5.913, 7.228], [-2.043, 10.046, 7.228], [2.021, 6.025, 7.244], [-6.029, 6.061, 7.257], [-1.963, 1.94, 7.352], [-4.02, 5.736, 8.829], [-4.031, 10.053, 8.873], [0.034, 2.117, 8.861], [-0.044, 9.895, 8.99], [0.114, 6.065, 8.942], [-2.248, 7.945, 9.943], [-7.45, 4.08, 10.018], [-4.922, 3.824, 10.084], [0.844, 7.996, 10.274], [-0.965, 4.048, 10.971], [-4.676, 6.518, 11.121], [-1.17, 0.796, 11.709], [2.577, 5.744, 11.756], [-0.427, 6.728, 12.076], [-3.69, 4.368, 12.128], [-2.602, 9.523, 12.35], [1.485, 3.131, 12.466], [0.163, 9.408, 13.15], [-6.44, 4.336, 13.151], [-0.624, 2.395, 13.527], [-2.991, 6.854, 13.64], [2.621, 8.178, 14.243], [0.031, 6.528, 14.318], [-3.464, 4.103, 14.52], [-3.0, 9.632, 14.594], [-1.056, 4.278, 14.659], [2.614, 5.965, 14.825], [-2.177, 2.307, 15.663], [-1.382, 8.111, 15.84], [0.884, 4.852, 15.835], [-4.725, 5.609, 15.976], [-3.865, 11.378, 16.013], [-5.065, 2.852, 17.077], [0.452, 2.14, 17.007], [-1.962, 5.292, 17.201], [-4.278, 8.517, 17.262], [1.325, 7.634, 17.159], [-3.814, 11.411, 18.435], [-2.331, 2.442, 18.294], [-4.808, 5.62, 18.431], [0.882, 4.858, 18.32], [-1.425, 8.116, 18.38], [-2.627, 9.732, 19.733], [-1.16, 0.867, 19.82], [-3.566, 4.031, 19.834], [-5.939, 7.281, 19.748], [-0.234, 6.504, 19.762], [0.104, 9.32, 21.14], [-6.306, 4.498, 21.046], [-0.773, 3.622, 20.713], [-3.006, 6.84, 20.976], [2.51, 6.074, 20.988]]}, "structure_relaxed_in_r2scan": {"lattice_angstrom": [[4.002, 8.004, 0.0], [-8.004, 4.002, 0.0], [2.229, 1.376, 38.501]], "species": ["Cu", "Cu", "Cu", "Cu", "Cu", "Cu", "P", "Cu", "Cu", "Cu", "P", "Cu", "La", "La", "La", "La", "P", "P", "La", "P", "In", "In", "In", "In", "In", "La", "La", "P", "P", "P", "P", "P", "Ga", "Ga", "Ga", "Ga", "Ga", "P", "P", "P", "P", "P", "In", "In", "In", "In", "In", "P", "P", "P", "P", "P", "Ga", "Ga", "Ga", "Ga", "Ga", "P", "P", "P", "P", "P", "In", "In", "In", "In", "In", "P", "P", "P", "P", "P", "Ga", "Ga", "Ga", "Ga", "Ga", "P", "P", "P", "P", "P", "In", "In", "In", "In", "In", "P", "P", "P", "P", "P", "La", "Ga", "Ga", "Ga", "La", "Ga", "Ga", "La", "P", "P", "P", "P", "La", "La", "Cu", "La", "Cu", "Cu", "Cu", "Cu", "P", "P", "Cu", "Cu", "Cu", "Cu", "Cu", "La", "La", "La", "La", "La", "Cu", "Cu", "Cu", "Cu", "Cu", "Cu", "Cu", "Cu", "Cu", "Cu", "La", "La", "La", "La", "La"], "cartesian_positions_angstrom": [[-4.951, 8.368, -16.262], [-0.44, 1.86, -16.261], [-2.56, 5.133, -16.166], [0.594, 7.495, -16.066], [-1.651, 10.861, -16.016], [-6.534, 6.847, -15.238], [-7.027, 4.453, -14.984], [-3.14, 3.072, -15.037], [-4.029, 6.651, -14.85], [-0.874, 3.781, -14.773], [-0.598, 9.205, -14.754], [1.376, 5.425, -14.781], [2.234, 8.726, -13.709], [-3.605, 9.512, -13.692], [-1.181, 6.384, -13.423], [-4.738, 4.04, -12.971], [-1.822, 3.453, -12.536], [-3.944, 6.832, -12.556], [1.172, 3.263, -12.563], [1.662, 6.161, -12.309], [-7.508, 4.136, -11.291], [-2.124, 7.146, -10.458], [-1.967, 9.976, -10.093], [2.009, 4.864, -9.866], [-5.845, 5.918, -9.757], [1.638, 8.079, -9.75], [-1.899, 4.037, -9.646], [-4.056, 10.023, -8.476], [0.013, 5.94, -8.36], [-0.117, 1.932, -8.406], [-3.975, 2.084, -8.386], [-3.758, 6.036, -8.351], [-4.016, 4.03, -6.979], [-3.978, 8.055, -7.076], [-0.057, -0.013, -7.051], [0.07, 3.939, -6.967], [-0.052, 8.022, -6.993], [-6.044, 4.003, -5.74], [2.058, 3.983, -5.709], [1.969, 7.999, -5.709], [-1.986, 4.003, -5.701], [-2.017, 8.019, -5.716], [-2.001, 10.005, -4.164], [-6.003, 6.003, -4.164], [2.001, 6.003, -4.164], [-2.001, 2.001, -4.164], [-2.001, 6.003, -4.164], [0.0, 10.005, -2.616], [-4.002, 6.003, -2.616], [-4.002, 10.005, -2.616], [0.0, 2.001, -2.616], [0.0, 6.003, -2.616], [-4.002, 4.002, -1.308], [-4.002, 8.004, -1.308], [0.0, 0.0, -1.308], [0.0, 4.002, -1.308], [0.0, 8.004, -1.308], [-6.003, 4.002, 0.0], [2.001, 4.002, 0.0], [2.001, 8.004, 0.0], [-2.001, 4.002, 0.0], [-2.001, 8.004, 0.0], [-2.001, 10.005, 1.549], [-6.003, 6.003, 1.549], [2.001, 6.003, 1.549], [-2.001, 2.001, 1.549], [-2.001, 6.003, 1.549], [0.0, 10.005, 3.098], [-4.002, 6.003, 3.098], [-4.002, 10.005, 3.098], [0.0, 2.001, 3.098], [0.0, 6.003, 3.098], [-4.002, 4.002, 4.406], [-4.002, 8.004, 4.406], [0.0, 0.0, 4.406], [0.0, 4.002, 4.406], [0.0, 8.004, 4.406], [-6.0, 4.041, 5.716], [2.008, 4.033, 5.68], [1.991, 8.018, 5.703], [-2.0, 3.914, 5.716], [-2.01, 7.974, 5.728], [-1.905, 5.897, 7.233], [-2.04, 10.033, 7.229], [2.006, 6.019, 7.254], [-6.044, 6.083, 7.27], [-1.969, 1.941, 7.363], [-4.034, 5.775, 8.799], [-4.041, 10.039, 8.86], [0.023, 2.129, 8.866], [-0.045, 9.89, 8.974], [0.091, 6.057, 8.919], [-2.277, 7.952, 9.946], [-7.463, 4.072, 9.988], [-4.9, 3.853, 10.046], [0.893, 7.979, 10.239], [-0.938, 4.06, 10.999], [-4.692, 6.53, 11.155], [-1.162, 0.843, 11.72], [2.6, 5.738, 11.826], [-0.417, 6.758, 12.043], [-3.682, 4.373, 12.109], [-2.571, 9.56, 12.326], [1.474, 3.108, 12.502], [0.177, 9.433, 13.157], [-6.391, 4.32, 13.183], [-0.564, 2.41, 13.565], [-2.948, 6.861, 13.583], [2.658, 8.202, 14.259], [0.068, 6.528, 14.29], [-3.447, 4.117, 14.516], [-3.042, 9.593, 14.574], [-1.066, 4.328, 14.605], [2.599, 5.97, 14.809], [-2.165, 2.307, 15.649], [-1.362, 8.136, 15.832], [0.88, 4.856, 15.846], [-4.752, 5.572, 15.978], [-3.846, 11.345, 16.027], [-5.054, 2.86, 17.082], [0.42, 2.111, 17.006], [-1.946, 5.304, 17.114], [-4.288, 8.533, 17.252], [1.361, 7.643, 17.14], [-3.81, 11.384, 18.46], [-2.333, 2.456, 18.294], [-4.796, 5.658, 18.433], [0.869, 4.853, 18.334], [-1.422, 8.125, 18.392], [-2.619, 9.729, 19.76], [-1.145, 0.881, 19.832], [-3.586, 4.033, 19.806], [-5.952, 7.278, 19.765], [-0.245, 6.51, 19.779], [0.104, 9.333, 21.183], [-6.334, 4.508, 21.096], [-0.808, 3.653, 20.791], [-2.994, 6.833, 21.017], [2.481, 6.086, 21.037]]}}, {"contact_face": "(10-11)", "contact_strains_percent": [6.8, -2.5], "area_angstrom2": 48.0, "formula": "Cu18Ga12In12La14P26", "electron_barrier_eV": 0.53, "hole_barrier_eV": 1.21, "interface_energy_J_per_m2": -1.58, "rough_electron_barriers_at_the_semiconductors_upper_and_lower_faces_from_the_field_in_its_middle_eV": [0.24, 0.81], "k_mesh": [6, 4, 1], "largest_force_eV_per_angstrom": 0.08, "relaxation_settled": true, "thickest_mixed_layer_angstrom": 5.4, "contact_atoms": 32, "contact_atoms_over_3.6_angstrom_from_the_semiconductors": 12, "structure_from_the_learned_potential": {"lattice_angstrom": [[4.002, 4.002, 0.0], [-8.004, 4.002, 0.0], [-4.211, -0.632, 38.195]], "species": ["Cu", "Cu", "La", "La", "P", "Cu", "Cu", "La", "La", "P", "Cu", "In", "In", "In", "La", "P", "P", "P", "Ga", "Ga", "Ga", "P", "P", "P", "In", "In", "In", "P", "P", "P", "Ga", "Ga", "Ga", "P", "P", "P", "In", "In", "In", "P", "P", "P", "Ga", "Ga", "Ga", "P", "P", "P", "In", "In", "In", "P", "P", "P", "Ga", "Ga", "La", "Cu", "La", "P", "P", "La", "Ga", "P", "Cu", "Cu", "La", "La", "Cu", "Cu", "Cu", "Cu", "La", "La", "Cu", "Cu", "Cu", "Cu", "La", "La", "Cu", "Cu"], "cartesian_positions_angstrom": [[-0.148, 4.365, -15.521], [-4.165, 6.456, -15.444], [-1.309, 1.494, -15.216], [-5.274, 3.518, -15.165], [1.525, 2.675, -14.733], [-2.429, 4.781, -14.549], [0.889, 1.079, -13.203], [-0.052, 4.179, -12.55], [-4.33, 6.418, -12.378], [-1.325, 1.351, -12.13], [-5.639, 3.406, -12.098], [-3.105, 3.389, -12.278], [-6.858, 5.262, -10.556], [-1.98, 5.945, -9.961], [2.032, 4.215, -9.253], [-3.993, 2.01, -8.372], [-4.086, 6.041, -8.475], [0.012, 2.022, -8.31], [-4.03, 4.059, -7.132], [0.182, -0.022, -7.003], [-0.12, 4.093, -6.939], [-5.922, 4.0, -5.684], [2.028, 4.008, -5.756], [-2.086, 3.996, -5.713], [-2.001, 6.003, -4.164], [2.001, 2.001, -4.164], [-2.001, 2.001, -4.164], [-4.002, 2.001, -2.616], [-4.002, 6.003, -2.616], [0.0, 2.001, -2.616], [-4.002, 4.002, -1.308], [0.0, 0.0, -1.308], [0.0, 4.002, -1.308], [-6.003, 4.002, 0.0], [2.001, 4.002, 0.0], [-2.001, 4.002, 0.0], [-2.001, 6.003, 1.549], [2.001, 2.001, 1.549], [-2.001, 2.001, 1.549], [-4.002, 2.001, 3.098], [-4.002, 6.003, 3.098], [0.0, 2.001, 3.098], [-4.002, 4.002, 4.406], [0.0, 0.0, 4.406], [0.0, 4.002, 4.406], [-5.981, 3.972, 5.756], [1.993, 3.994, 5.682], [-2.011, 4.027, 5.741], [2.045, 2.032, 7.227], [-2.004, 5.979, 7.357], [-2.059, 1.98, 7.2], [-0.035, 1.886, 8.707], [-4.019, 6.106, 9.029], [-3.937, 1.979, 9.012], [-0.632, 3.747, 9.965], [-3.089, 3.978, 10.162], [-6.109, 4.223, 10.358], [-3.926, 5.894, 11.471], [-1.738, 0.512, 11.067], [0.364, 2.438, 11.966], [-2.85, 7.296, 13.027], [-1.717, 4.332, 12.845], [-5.534, 5.537, 13.266], [-3.01, 1.713, 13.366], [0.917, 3.488, 14.048], [-3.486, 5.916, 14.81], [-0.569, 0.984, 14.99], [-4.686, 3.054, 15.334], [2.231, 2.124, 15.669], [-1.85, 4.195, 15.778], [-6.407, 4.546, 17.457], [-2.394, 2.481, 17.42], [0.46, 3.586, 17.692], [-3.589, 5.657, 17.896], [-0.751, 0.734, 18.194], [-4.736, 2.771, 18.334], [2.609, 3.082, 19.962], [-1.388, 5.007, 19.942], [-2.544, 2.117, 20.406], [-6.579, 4.257, 20.54], [0.257, 3.263, 20.805], [-3.727, 5.31, 20.873]]}, "structure_relaxed_in_r2scan": {"lattice_angstrom": [[4.002, 4.002, 0.0], [-8.004, 4.002, 0.0], [-4.161, -0.646, 38.239]], "species": ["Cu", "Cu", "La", "La", "P", "Cu", "Cu", "La", "La", "P", "Cu", "In", "In", "In", "La", "P", "P", "P", "Ga", "Ga", "Ga", "P", "P", "P", "In", "In", "In", "P", "P", "P", "Ga", "Ga", "Ga", "P", "P", "P", "In", "In", "In", "P", "P", "P", "Ga", "Ga", "Ga", "P", "P", "P", "In", "In", "In", "P", "P", "P", "Ga", "Ga", "La", "Cu", "La", "P", "P", "La", "Ga", "P", "Cu", "Cu", "La", "La", "Cu", "Cu", "Cu", "Cu", "La", "La", "Cu", "Cu", "Cu", "Cu", "La", "La", "Cu", "Cu"], "cartesian_positions_angstrom": [[-0.12, 4.393, -15.523], [-4.152, 6.436, -15.505], [-1.251, 1.475, -15.231], [-5.284, 3.579, -15.193], [1.554, 2.687, -14.735], [-2.405, 4.775, -14.602], [0.901, 1.115, -13.17], [-0.027, 4.146, -12.557], [-4.319, 6.427, -12.414], [-1.282, 1.347, -12.106], [-5.615, 3.432, -12.069], [-3.11, 3.321, -12.444], [-6.797, 5.274, -10.517], [-2.027, 5.998, -9.941], [2.043, 4.27, -9.289], [-4.01, 2.003, -8.349], [-4.127, 6.022, -8.452], [0.022, 2.032, -8.294], [-4.041, 4.049, -7.127], [0.154, -0.024, -6.981], [-0.12, 4.083, -6.925], [-5.932, 3.996, -5.674], [2.017, 4.008, -5.735], [-2.096, 4.0, -5.697], [-2.001, 6.003, -4.164], [2.001, 2.001, -4.164], [-2.001, 2.001, -4.164], [-4.002, 2.001, -2.616], [-4.002, 6.003, -2.616], [0.0, 2.001, -2.616], [-4.002, 4.002, -1.308], [0.0, 0.0, -1.308], [0.0, 4.002, -1.308], [-6.003, 4.002, 0.0], [2.001, 4.002, 0.0], [-2.001, 4.002, 0.0], [-2.001, 6.003, 1.549], [2.001, 2.001, 1.549], [-2.001, 2.001, 1.549], [-4.002, 2.001, 3.098], [-4.002, 6.003, 3.098], [0.0, 2.001, 3.098], [-4.002, 4.002, 4.406], [0.0, 0.0, 4.406], [0.0, 4.002, 4.406], [-5.984, 3.981, 5.75], [1.991, 3.99, 5.669], [-2.011, 4.031, 5.732], [2.053, 2.039, 7.244], [-2.008, 5.988, 7.368], [-2.072, 1.975, 7.198], [-0.045, 1.838, 8.687], [-4.027, 6.105, 9.033], [-3.945, 1.981, 8.995], [-0.63, 3.727, 9.921], [-3.089, 4.006, 10.098], [-6.126, 4.244, 10.376], [-3.918, 5.903, 11.453], [-1.695, 0.481, 11.093], [0.317, 2.486, 11.94], [-2.916, 7.32, 13.038], [-1.729, 4.338, 12.853], [-5.494, 5.518, 13.249], [-3.045, 1.7, 13.339], [0.924, 3.483, 14.01], [-3.5, 5.897, 14.818], [-0.599, 1.024, 14.998], [-4.708, 3.058, 15.335], [2.2, 2.114, 15.641], [-1.894, 4.214, 15.836], [-6.4, 4.542, 17.48], [-2.38, 2.482, 17.459], [0.483, 3.582, 17.699], [-3.612, 5.671, 17.91], [-0.734, 0.75, 18.22], [-4.736, 2.766, 18.336], [2.647, 3.091, 19.989], [-1.367, 4.994, 19.945], [-2.508, 2.116, 20.426], [-6.498, 4.235, 20.567], [0.284, 3.261, 20.79], [-3.671, 5.335, 20.925]]}}], "notes_on_the_results": {"notes": ["in cells 1 and 2 the two interfaces together are rich in the semiconductor's anions, as the search could choose among a face's endings and add atoms; a real contact with fewer to draw on could have another barrier", "in all of its cells the two crystals have mixed, so the interface isn't abrupt: the barrier there is that of the mixed layer found, and not of the contact's own crystal and face, and the interface energy includes the heat of that reaction, as far as this thin cell and short search let it go", "the search could add or remove atoms at the chemical potentials given, as if from a reservoir, and the interface energy includes what that gained; had the two crystals been their only source, with pure elements left over or the alloy's proportions shifted, the same cells would give −1.29 J/m², or less if those elements reacted in turn", "along (001) this ordered alloy is a stack of pure planes, and the search tried only three of each face's four endings, so which parent compound's layer meets the contact, and a surplus of up to a plane, may come from that limit or from only a slight preference"]}, "run_times": ["structure search with the learned potential PET-MAD, 4 runs (82 to 139 atoms): 249 to 682 s each on 16 vCPUs (AMD EPYC, Intel Xeon).", "r²SCAN relaxation in our DFT code, 2 runs (82 to 139 atoms): 76 to 121 s each on 16 vCPUs (AMD EPYC).", "r²SCAN single point in our DFT code (139 atoms): 1,232 s on 16 vCPUs (AMD EPYC).", "r²SCAN single point in our DFT code (82 atoms): 92 s on 16 vCPUs (AMD EPYC)."]}